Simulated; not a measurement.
{"formula": "Ti4O3N", "space_group": "Pm-3m", "property": "relaxed structure and formation energy", "method": {"name": "r²SCAN", "program": "dft", "known_error": "On oxides and halides in our tests, it missed measured formation enthalpies by 0.07 eV per atom and volumes by 1% on average. Its competing phases and elements may have used one too. Put on one zero, their energies agreed within 0.13 meV per atom in nine of ten, but about one magnetic run in fifty ended in another state."}, "notes": ["A learned potential took the relaxation's first steps, and DFT finished it. No distortion of lower symmetry was looked for, except any that an order of spins or orbitals brings, so the crystal may be unstable against one.", "The hull is built from a list of measured and predicted phases of these elements, in the same method. Most of those were relaxed by a learned potential and then loosely by DFT, which in a few left the potential's cell as it was.", "In our tests the cohesive energies of 22 transition metals missed by 0.4 eV per atom on average, and a compound carries its elements' errors in proportion.", "The states at the Fermi level are averaged over about 0.1 eV.", "A label such as Ti1 counts that element's sites, in the structure's order.", "The formation energy is relative to ω-Ti (lower in r²SCAN than its usual form), O₂ molecules and N₂ molecules.", "Our list of phases has no other structure of this formula, so none was compared.", "Without a U, r²SCAN can turn an insulating oxide or halide with moments into a metal.", "r²SCAN can give a metal moments that are too large, or that the real one lacks, and can choose the wrong order."], "structure": {"cell": {"a": 4.262}, "sites": [["Ti", "1a", 0, 0, 0], ["Ti", "3c", 0, 0.5, 0.5], ["O", "3d", 0.5, 0, 0], ["N", "1b", 0.5, 0.5, 0.5]], "relaxed_in": "r²SCAN", "before_relaxation": {"source": "an ordered model of a disordered alloy, made by putting other elements into a structure from the Materials Project or the Crystallography Open Database and relaxing it with the learned potential PET-OMat", "space_group": "Pm-3m", "cell": {"a": 4.269}, "sites": [["Ti", "1a", 0, 0, 0], ["Ti", "3c", 0, 0.5, 0.5], ["O", "3d", 0.5, 0, 0], ["N", "1b", 0.5, 0.5, 0.5]]}}, "values": {"formation_energy_eV_per_atom": -2.382, "energy_above_hull_meV_per_atom": 207, "cohesive_energy_eV_per_atom": 6.39, "band_gap_eV": 0.0, "states_at_fermi_level_per_eV_per_atom": 0.58, "unenhanced_sommerfeld_coefficient_mJ_per_K2_per_mol_of_atoms": 1.36, "density_g_per_cm3": 5.44, "volume_Å3_per_atom": 9.68, "magnetic_order": "ferrimagnetic", "kind_of_order_is_decided_in_this_method": true, "net_moment_μB_per_formula_unit": 0.25, "dimensions_of_bonding": 3, "is_polar": false, "nearest_neighbours_Å": {"Ti–N": 2.13, "Ti–O": 2.13}, "neighbours": {"Ti1": "6 O at 2.13 Å [TiO₆ octahedron]", "Ti2": "4 O at 2.13 Å and 2 N at 2.13 Å [TiO₄N₂ octahedron]", "O": "6 Ti at 2.13 Å", "N": "6 Ti at 2.13 Å"}, "shortest_distances_of_other_pairs_Å": {"Ti–Ti": 3.01}, "lowest_mixture_of_other_formulas": [{"formula": "TiO", "space_group": "P-62m", "share_of_atoms": 0.75, "formation_energy_eV_per_atom": -2.804, "structure_is_from": "the Materials Project"}, {"formula": "TiN", "space_group": "Fm-3m", "share_of_atoms": 0.25, "formation_energy_eV_per_atom": -1.943, "structure_is_from": "the Materials Project"}], "energy_above_that_mixture_meV_per_atom": 207}, "run_times": {"relaxation_and_ground_state": ["The learned potential PET-MAD, first guess at the structure, which DFT may not use (8 atoms): 14 s on 4 vCPUs (AMD EPYC).", "r²SCAN single point, 8 runs: from 6 s (8 atoms, 500 k-points, light settings) to 23 s (16 atoms, 216 k-points, spin-polarised, light settings) on 4 vCPUs (AMD EPYC), summing to 85 s.", "r²SCAN single point (16 atoms, 8×8×8 k-mesh, spin-polarised): 11 s on 16 vCPUs (AMD EPYC).", "r²SCAN relaxation (8 atoms, 500 k-points, spin-polarised, 5 steps): 14 s on 4 vCPUs (AMD EPYC).", "r²SCAN single point, 4 runs (spin-polarised, light settings): from 59 s (8 atoms, 500 k-points) to 2.2 min (16 atoms, 216 k-points) on 4 vCPUs (AMD EPYC), summing to 6.7 min.", "r²SCAN single point with band energies (8 atoms, 1,024 k-points, bands at 118 k-points, spin-polarised): 19 s on 4 vCPUs (AMD EPYC).", "Together these used 38 vCPU-minutes."]}}